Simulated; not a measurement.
{"formula": "SO2F2", "space_group": "P4_12_12", "property": "orbital make-up of the electronic states", "method": {"name": "r²SCAN+rVV10, with Löwdin's projections of the states", "program": "our DFT code", "known_error": "In our tests on 61 crystals, our DFT code and VASP agreed within 0.05 eV on a centre and 1 point on a share nine times in ten, but another choice of orbitals often changes a share by 10 to 60% of itself, and typically moves a centre by 0.1 eV, or by 0.3 for an early metal's d and 0.7 for a metal's p."}, "notes": ["Our DFT code projects the states on free atoms' orbitals, made orthogonal by Löwdin's method, and our own script averages over energy, so counts and shares are approximate.", "A shell's centre is the mean energy of the middle 80% of its filled states, over all its element's atoms, and its marks are the means around their 10% and 90% points. Its count includes its share of the bonds, so a formally empty shell has one too.", "What a shell has below the lowest energy that is counted, as in the 2s bands of N, O and F, is left out, so its count can be short.", "Energies are from the valence-band top, and states are counted down to −12 eV. A shell may have gaps between its marks, so its centre is a mean and needn't be a level. Weight in a distant band can pull a mark far out, and the centre too.", "The shares of the highest filled and the lowest empty state are means over any states that are degenerate with them. Those within 0.3 eV can differ, since a flatter band nearby can outweigh that state.", "The remaining notes are on the crystal's structure and ground state.", "In a crystal of molecules, the gap in r²SCAN+rVV10 was typically 35 to 45% narrower than by G₀W₀ in our tests."], "caution": "Some of these results are doubtful; see the notes after them.", "structure": {"cell": {"a": 5.055, "c": 11.078}, "sites": [["S", "4a", 0.0782, 0.0782, 0], ["O", "8b", 0.0057, 0.3346, 0.9626], ["F", "8b", 0.0133, 0.1179, 0.4021]], "relaxed_in": "r²SCAN+rVV10", "starting_structure": "a calculated one from the Materials Project"}, "values": {"filled_shells": {"S 3p": {"electrons_per_atom": 1.3, "centre_eV": -5.69, "lower_mark_eV": -8.7, "upper_mark_eV": -1.6}, "O 2p": {"electrons_per_atom": 4.7, "centre_eV": -1.81, "lower_mark_eV": -5.3, "upper_mark_eV": -0.1}, "F 2p": {"electrons_per_atom": 5.4, "centre_eV": -4.44, "lower_mark_eV": -8.4, "upper_mark_eV": -1.9}}, "shares_within_0.3_eV_of_the_valence_band_top_percent": {"O 2p": 88, "F 2p": 9, "S 3p": 1, "the rest": 2}, "shares_within_0.3_eV_of_the_conduction_band_bottom_percent": {"O 2p": 14, "F 2p": 12, "S 3p": 1, "the rest": 73}, "shares_of_the_highest_filled_state_percent": {"O 2p": 88, "F 2p": 9, "S 3p": 1, "the rest": 2}, "shares_of_the_lowest_empty_state_percent": {"O 2p": 13, "F 2p": 12, "the rest": 75}}, "ground_state": {"method": "r²SCAN+rVV10", "program": "our DFT code", "energy_above_hull_meV_per_atom": 0, "magnetic_order": "none"}, "notes_on_the_results": {"notes": ["The rest of the states lies in shells that aren't named, such as most elements' outer s, or in no orbital, as between the atoms. At the conduction-band bottom it is so large that the named shells are a poor description."]}, "run_times": {"this_property": ["Our DFT code, r²SCAN+rVV10 single point with density of states (20 atoms, 75 k-points, 605-point k-mesh for the density of states): 25 s on 16 vCPUs (AMD EPYC)."]}}